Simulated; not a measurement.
{"formula": "NiPt2", "space_group": "I4/mmm", "property": "plasma frequency and Fermi velocity", "method": {"name": "r²SCAN", "program": "The DFT code and BoltzTraP2 26.3.1", "known_error": "In our tests on 28 metals, its plasma frequencies missed the measured ones by 13% in the median and were mostly too high, most of all in the magnets Fe and FeSn, at 1.7 and 2.6 times the measured."}, "notes": ["BoltzTraP2 interpolated the bands from 387 irreducible k-points. The sums over the Fermi surface are at 300 K, without spin–orbit coupling. The plasma frequency is Drude's, unscreened. All electrons are taken to have one mean free path λ, which isn't calculated. Correlations that make electrons heavier are left out.", "These are the figures of the magnetic order that is given, and can change much with that order.", "The remaining notes are on the crystal's structure and ground state.", "r²SCAN can give a metal moments that are too large, or that the real one lacks, and can choose the wrong order."], "values": {"plasma_frequency_eV": 7.4, "rms_fermi_velocity_1e5_m_per_s": 6.22, "resistivity_times_mean_free_path_1e-16_ohm_m2": 6.36, "lowest_plasma_frequency_eV": 6.62, "highest_plasma_frequency_eV": 7.76, "resistivity_times_mean_free_path_along_best_axis_1e-16_ohm_m2": 5.77, "resistivity_times_mean_free_path_along_worst_axis_1e-16_ohm_m2": 7.97, "spin_polarisation_of_current_percent": 13}, "structure": {"cell": {"a": 2.738, "c": 11.101}, "sites": [["Ni", "2a", 0, 0, 0], ["Pt", "4e", 0, 0, 0.3438]], "relaxed_in": "r²SCAN", "starting_structure": "a calculated one from the Alexandria database"}, "ground_state": {"method": "r²SCAN", "program": "dft", "energy_above_hull_meV_per_atom": 0, "magnetic_order": "ferromagnetic"}, "notes_on_the_results": {"notes": ["The plasma frequency is 7.76 eV in the ab plane and 6.62 along c, with a root mean square of 7.40.", "The resistivity times λ is 5.77 × 10⁻¹⁶ Ω m² in the ab plane and 7.97 along c, with a harmonic mean of 6.36.", "The mean plasma frequency is 5.58 eV for the majority spin and 4.87 eV for the minority spin, which add in squares. In these sums the two spins have 0.18 and 0.57 states per eV and atom, with root-mean-square velocities of 9.45 and 4.72 × 10⁵ m/s. With one relaxation time, the current's spin polarisation is 13%, in favour of the majority spin."]}, "run_times": {"this_property": ["r²SCAN single point with band energies (3 atoms, 6,272 k-points, bands at 161 k-points, spin-polarised): 21 s on 4 vCPUs (AMD EPYC).", "r²SCAN single point with band energies, 2 runs (3 atoms, 6,272 k-points, spin-polarised): 12 s (bands at 320 k-points) and 16 s (bands at 387 k-points) on 16 vCPUs (AMD EPYC).", "BoltzTraP2, band interpolation and Boltzmann transport, 2 runs (3 atoms): 23 s (13 bands, 161 irreducible k-points) and 25 s (14 bands, 387 irreducible k-points) on 4 vCPUs (AMD EPYC).", "Together these used 12 vCPU-minutes."]}}